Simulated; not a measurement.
{"formula": "CrNi8Ir2", "space_group": "C2/m", "property": "magnetic ground state among collinear orders", "method": {"name": "r²SCAN", "program": "dft", "known_error": "On metals of V to Ni other than oxides and halides in our tests, it told rightly whether a magnet has a net moment or is an antiferromagnet in 82 of 96, made strong magnets' net moments 14% too large on average, and gave moments to 13 of 22 that have no magnetic order. Its competing phases and elements may have used any of our builds. Put on one zero, their energies agreed within 0.13 meV per atom in nine of ten, but about one magnetic run in fifty ended in another state."}, "notes": ["The moments are spins alone, and a site's is that within a sphere whose radius is about 0.4 of its atom's shortest bond.", "A label such as Ni1 counts that element's sites, in the structure's order.", "The values with spin–orbit coupling rest on a further run, with no atom moved and the spins started along c. All the others leave it out.", "Moments that are too large can reverse the polarisation's sign, as they do in iron.", "r²SCAN puts the magnetic metals Cr, Fe and Co too low in energy beside many of their compounds, so one that has been made can seem unstable, most of all where that element is among its competing phases.", "In our tests r²SCAN made most magnetic metals' net moments too large, a few by over half. A weak moment can be several times too large, and even a large one may not be real."], "caution": "Some of these results are doubtful; see the notes after them.", "values": {"magnetic_order": "ferrimagnetic", "kind_of_order_is_decided_in_this_method": true, "net_moment_μB_per_formula_unit": 1.88, "magnetisation_T": 0.17, "site_moments_μB": {"Cr": -2.67, "Ni1": 0.6, "Ni2": 0.51, "Ni3": 0.43, "Ni4": 0.52, "Ir": 0.48}, "spin_polarisation_at_fermi_level_percent": -53, "with_spin_orbit": {"sizes_of_spin_moments_μB": {"Cr": 2.66, "Ni": {"from": 0.41, "to": 0.58}, "Ir": 0.43}, "net_spin_moment_μB_per_formula_unit": 1.62}, "without_it_on_the_same_k_points": {"sizes_of_spin_moments_μB": {"Cr": 2.67, "Ni": {"from": 0.43, "to": 0.6}, "Ir": 0.48}, "net_spin_moment_μB_per_formula_unit": 1.89}, "list_of_orders": [{"order": "parallel spins on Cr with Ni1, Ni2, Ni3 and Ni4 opposed", "energy_meV_per_magnetic_atom": -18.0}, {"order": "spins opposed in none of the Cr–Cr pairs at 3.58 Å, none at 5.67 Å and all at 6.68 Å", "energy_meV_per_magnetic_atom": -4.0}, {"order": "spins opposed in none of the Cr–Cr pairs at 3.58 Å, all at 5.67 Å and all at 6.68 Å", "energy_meV_per_magnetic_atom": -1.5}, {"order": "parallel spins", "energy_meV_per_magnetic_atom": 0}, {"order": "spins opposed in all of the Cr–Cr pairs at 3.58 Å, none at 5.67 Å and half at 6.68 Å", "energy_meV_per_magnetic_atom": 5.7}]}, "structure": {"cell": {"a": 12.832, "b": 3.594, "c": 5.686, "beta": 105.85}, "sites": [["Cr", "2a", 0, 0, 0], ["Ni", "4i", 0.0876, 0, 0.4526], ["Ni", "4i", 0.1805, 0, 0.9132], ["Ni", "4i", 0.3665, 0, 0.8193], ["Ni", "4i", 0.4547, 0, 0.2721], ["Ir", "4i", 0.2748, 0, 0.3595]], "relaxed_in": "r²SCAN", "starting_structure": "a calculated one from the Alexandria database"}, "ground_state": {"method": "r²SCAN", "program": "dft", "energy_above_hull_meV_per_atom": 94}, "notes_on_the_results": {"notes": ["By their coarse meshes of k-points, the list's energies can be several meV off.", "The polarisation is averaged over about 0.1 eV, and is negative since it favours the minority spin.", "Spins are parallel out to 2.45 Å, and opposed in all of the Cr–Ni2 pairs at 2.50 Å and in none of the Ni1–Ni4 pairs at 2.50 Å. That leaves out the Ni atoms with smaller moments.", "This is the lowest state found from eight collinear starts. The list's distances and energies, per magnetic atom, are from rougher runs with fewer k-points, on the structure relaxed from parallel spins. With the two compared states relaxed and with the full k-points, the best other state whose large spins aren't parallel lies 13.5 meV per magnetic atom higher. The list leaves out further states, from +0.1 up. The atoms that count as magnetic here are all of the Cr and 3/4 of the Ni."]}}